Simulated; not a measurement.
{"formula": "YCuZrS4", "space_group": "Imma", "property": "phonon spectrum", "method": {"name": "harmonic phonons by finite displacements in r²SCAN", "program": "The DFT code for the forces and phonopy 4.13 for the dynamical matrices, with our own scripts for the force constants, their interpolation and the sums", "known_error": "In our tests of r²SCAN on insulators without moments, the highest optical frequency at Γ, without any longitudinal shift, was typically 1.3% from the measured one (91 crystals) and the entropy at 298 K 1.2% (62), with nine in ten within about 6 and 4%, but one soft polar mode was 30% too low. Those tests had phonopy's usual interpolation, and not this one, which hasn't been tested against measurement. It's least sure for the softest sound waves, which it can make too stiff or too soft, and so for the displacements, above all in layers, chains or molecules."}, "notes": ["The force constants are from frozen waves at 5 distinct wavevectors, on a superlattice that is at least 14 Å across.", "The sums over the modes are given whether or not the crystal survives to each temperature, and leave out anharmonicity and thermal expansion.", "An instability between the calculated wavevectors could be missed, as could a weak one to a uniform strain.", "The Debye temperature is that of a Debye spectrum with the same mean frequency, and can lie far from the usual one, which rests on the sound waves.", "Wavevectors q are in the reciprocal axes of the conventional cell.", "The remaining notes are on the crystal's structure and ground state.", "r²SCAN puts Cu's and Ag's filled d levels too high, so such a compound's gap is typically 0.6 to 1.1 eV too narrow, and can close."], "caution": "Some of these results are doubtful; see the notes after them.", "structure": {"cell": {"a": 7.468, "b": 7.609, "c": 10.706}, "sites": [["Y", "4a", 0, 0, 0], ["Cu", "4e", 0, 0.25, 0.6218], ["Zr", "4c", 0.25, 0.25, 0.25], ["S", "8h", 0, 0.0113, 0.2548], ["S", "8i", 0.2446, 0.25, 0.4891]], "relaxed_in": "r²SCAN", "starting_structure": "a calculated one from the Alexandria database"}, "values": {"has_imaginary_modes": false, "highest_frequency_cm-1": 361, "optical_frequencies_at_gamma_cm-1": [61, 66, 74, 88, 88, 103, 105, 107, 110, 115, 124, 145, 166, 177, 192, 197, 210, 212, 215, 216, 221, 222, 224, 226, 231, 236, 255, 258, 258, 272, 278, 293, 299, 305, 306, 315, 319, 345, 350], "frequencies_at_zone_boundary_cm-1": {"q = (1/2, 0, 1/2)": [49, 55, 56, 70, 78, 82, 97, 104, 107, 111, 112, 118, 142, 142, 154, 160, 162, 190, 205, 211, 215, 221, 223, 223, 228, 234, 234, 243, 251, 254, 269, 271, 281, 288, 293, 296, 297, 300, 323, 324, 334, 361], "q = (0, 1/2, 1/2)": [50, 52, 67, 73, 79, 82, 93, 96, 99, 107, 110, 120, 128, 134, 146, 157, 170, 174, 198, 206, 211, 221, 223, 224, 224, 234, 234, 243, 250, 251, 273, 275, 288, 289, 292, 295, 305, 307, 311, 315, 340, 358], "q = (0, 0, 1)": [51, 65, 71, 77, 85, 92, 93, 94, 101, 104, 122, 123, 136, 139, 146, 147, 159, 187, 188, 208, 220, 220, 230, 234, 235, 238, 239, 239, 251, 253, 264, 277, 282, 297, 299, 300, 302, 306, 314, 315, 338, 342], "q = (1/2, 1/2, 0)": [64, 64, 70, 70, 86, 86, 99, 99, 103, 103, 129, 129, 138, 138, 141, 141, 186, 186, 203, 203, 219, 219, 225, 225, 231, 231, 245, 245, 248, 248, 276, 276, 288, 288, 292, 292, 301, 301, 320, 320, 339, 339]}, "dispersion_cm-1": {"(ζ, 0, 0)": {"ζ = 0": [0, 0, 0, 61, 66, 74, 88, 88, 103, 105, 107, 110, 115, 124, 145, 166, 177, 192, 197, 210, 212, 215, 216, 221, 222, 224, 226, 231, 236, 255, 257, 258, 272, 278, 293, 299, 305, 306, 315, 319, 345, 350], "ζ = 1/2*": [47, 66, 66, 68, 81, 84, 92, 95, 99, 108, 118, 130, 130, 138, 154, 158, 177, 203, 206, 212, 216, 219, 222, 222, 227, 232, 234, 243, 251, 252, 255, 271, 285, 286, 287, 297, 300, 304, 322, 323, 336, 354], "ζ = 1": [51, 65, 71, 77, 85, 92, 93, 94, 101, 104, 122, 123, 136, 139, 146, 147, 159, 187, 188, 208, 220, 220, 230, 234, 235, 238, 239, 239, 251, 253, 264, 277, 282, 297, 299, 300, 302, 306, 314, 315, 338, 342]}, "(0, ζ, 0)": {"ζ = 0": [0, 0, 0, 61, 66, 74, 88, 88, 103, 105, 107, 110, 115, 124, 145, 166, 177, 192, 197, 210, 212, 215, 216, 221, 222, 224, 226, 231, 236, 255, 257, 258, 272, 278, 293, 299, 305, 306, 315, 319, 345, 350], "ζ = 1/2*": [51, 62, 71, 78, 80, 82, 93, 97, 103, 104, 105, 114, 115, 135, 149, 165, 170, 174, 202, 214, 218, 218, 223, 225, 225, 226, 237, 242, 250, 253, 262, 277, 279, 290, 291, 302, 302, 306, 315, 316, 342, 351], "ζ = 1": [51, 65, 71, 77, 85, 92, 93, 94, 101, 104, 122, 123, 136, 139, 146, 147, 159, 187, 188, 208, 220, 220, 230, 234, 235, 238, 239, 239, 251, 253, 264, 277, 282, 297, 299, 300, 302, 306, 314, 315, 338, 342]}, "(0, 0, ζ)": {"ζ = 0": [0, 0, 0, 61, 66, 74, 88, 88, 103, 105, 107, 110, 115, 124, 145, 166, 177, 192, 197, 210, 212, 215, 216, 221, 222, 224, 226, 231, 236, 255, 257, 258, 272, 278, 293, 299, 305, 306, 315, 319, 345, 350], "ζ = 1/2*": [43, 49, 65, 74, 77, 79, 86, 96, 100, 105, 105, 105, 123, 137, 154, 158, 178, 181, 208, 214, 220, 221, 222, 225, 230, 230, 231, 232, 234, 255, 257, 258, 282, 282, 290, 305, 305, 310, 313, 320, 341, 351], "ζ = 1": [51, 65, 71, 77, 85, 92, 93, 94, 101, 104, 122, 123, 136, 139, 146, 147, 159, 187, 188, 208, 220, 220, 230, 234, 235, 238, 239, 239, 251, 253, 264, 277, 282, 297, 299, 300, 302, 306, 314, 315, 338, 342]}}, "density_of_states": {"bin_width_cm-1": 20, "percent_of_modes": [0, 0, 3, 8, 9, 8, 5, 4, 4, 3, 8, 13, 7, 4, 10, 7, 4, 3, 0]}, "mean_frequency_cm-1": 198, "mean_frequency_by_element_cm-1": {"Y": 153, "Cu": 105, "Zr": 153, "S": 245}, "debye_temperature_of_the_mean_frequency_K": 381, "widest_gap_cm-1": 0, "zero_point_energy_meV_per_atom": 36.9, "vibrational_free_energy_meV_per_atom": {"50 K": 36, "100 K": 33, "200 K": 17, "298 K": -9, "600 K": -133, "1000 K": -355}, "vibrational_entropy_J_per_K_mol_atoms": {"50 K": 2.9, "100 K": 9.4, "200 K": 21.5, "298 K": 30.2, "600 K": 46.9, "1000 K": 59.4}, "isochoric_heat_capacity_J_per_K_mol_atoms": {"50 K": 5.8, "100 K": 13.6, "200 K": 20.7, "298 K": 22.8, "600 K": 24.4, "1000 K": 24.7}, "isochoric_specific_heat_at_298_K_J_per_g_K": 0.43, "mean_on_site_force_constant_N_per_m": {"Y": 155, "Cu": 47, "Zr": 157, "S": 122}, "rms_displacement_along_one_axis_at_298_K_Å": {"Y": 0.093, "Cu": 0.118, "Zr": 0.087, "S": 0.088}, "rms_displacement_along_one_axis_at_0_K_Å": {"Y": 0.041, "Cu": 0.053, "Zr": 0.04, "S": 0.05}, "rms_displacement_by_axis_at_298_K_Å": {"Y": {"a": 0.098, "b": 0.086, "c": 0.094}, "Cu": {"a": 0.106, "b": 0.134, "c": 0.113}, "Zr": {"a": 0.082, "b": 0.096, "c": 0.082}, "S": {"a": 0.086, "b": 0.092, "c": 0.087}}}, "ground_state": {"method": "r²SCAN", "program": "dft", "energy_above_hull_meV_per_atom": 8, "magnetic_order": "none"}, "notes_on_the_results": {"notes": ["For the interpolation, each force constant is shared among its pair's periodic images, with weights that fall as the seventh power of their distance, and the shares are then adjusted to meet Born and Huang's conditions of rotational invariance and zero stress. That leaves the modes at the superlattice's own wavevectors as they were calculated.", "With so small a gap the electrons are smeared by 0.15 eV, as a metal's are, which can put some of them across it.", "The band gap in r²SCAN is too small for Born charges, so the LO–TO splitting is left out near Γ, and the top of each band of modes may be too low. So may the highest frequency, and any gap between the bands may be too wide or not be real.", "The zone's boundary is listed only where a wave doubles the cell. The softest mode there has 63% of its kinetic energy on Y and 29% on S. Y moves furthest.", "The spectrum has no gap wider than 6 cm⁻¹.", "The dispersion's lines are in the reciprocal axes of the conventional cell, and run from Γ up to the wave that doubles the primitive cell. A point with * is interpolated, which is least sure for the lowest branches, and can make a real mode imaginary, or an imaginary one real. Without the LO–TO splitting, its longitudinal modes may be too low at ζ = 0, and any interpolated point is less sure."]}, "run_times": {"this_property": ["r²SCAN single point (14 atoms, 128 k-points): 23 s on 4 vCPUs (AMD EPYC).", "r²SCAN single point, 66 runs: from 12 s (14 atoms, 128 k-points) to 46 s (28 atoms, 64 k-points) on 16 vCPUs (AMD EPYC), summing to 31 min.", "phonopy, phonon spectrum and thermal properties from given force constants (14 atoms): 3 s on 4 vCPUs (AMD EPYC).", "phonopy, phonon spectrum and thermal properties from given force constants (14 atoms): 2 s on 1 vCPU (Intel Xeon).", "phonopy, phonon density of states from given force constants (14 atoms): 1 s on 1 vCPU (Intel Xeon).", "phonopy, phonon dispersion from given force constants (14 atoms): 1 s on 1 vCPU (Intel Xeon).", "Together these used 8.2 vCPU-hours."]}}